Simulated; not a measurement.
{"property": "migration barrier of a dopant or an impurity", "host": "Si2N2O", "host_structure": "orthorhombic", "guest": "Ru", "defect": "interstitial Ru", "charge": 1, "unpaired_electrons": 3, "choice_of_charge": "A rough first look in r²SCAN tried the charges +4, +3, +2 and +1, and set aside +4, for which it had no lowest form that held its carriers. This one was taken as the lowest of the rest over part of the gap. It needn't be the stable one at a given Fermi level.", "definition": "The highest point of the lowest path that was found on which the guest can travel without end in at least one direction, counted from the defect's lowest form (a form is a relaxed local minimum), at a fixed charge and spin. As for diffusion in equilibrium, the path needn't pass through that form, though a guest that starts there has to get out of it first. The guest may take a host atom's site while that atom stays beside it (within 3.3 Å for the lowest form, unless the path has a lower one, and about 4.7 Å on the way, or 0.3 Å more in the larger cell). It leaves out the energy to form the defect, and any trapping at others.", "method": "Plane-wave PAW DFT in our DFT code, on the host's r²SCAN lattice, with the supercell fixed and all atoms free. Forms were relaxed from many starts and joined by climbing-image elastic bands, in r²SCAN at 420 eV, in 80 sites with one mean-value k-point. The search then went on from its low forms and hops in 240 sites with the Γ point. In all it took 286 relaxations and 212 bands in r²SCAN. r²SCAN's barrier is from single points on the deciding structures, at 520 eV with one mean-value k-point. HSE06's adds to each of those the change from r²SCAN to HSE06 in the 80-site cell, where both relaxed the forms and the bands. HSE06 had no search of its own. The number of unpaired electrons was held, and a path on which it changes could be lower. A charged cell has a uniform background, and no correction, which would nearly cancel in a barrier. There is no zero-point, thermal, spin–orbit or added dispersion term.", "known_errors": "Against measured barriers of interstitials, r²SCAN missed 13 in covalent semiconductors, mostly silicon, by 0.11 eV on average (at worst 0.75 too low); 5 of H, Li and He in TiO₂, SnO₂ and In₂O₃ by 0.42 eV on average (at worst 1.15 too low); and 10 loosely measured ones, most in nitrides, by 0.43 eV on average (at worst 1.15 too low). HSE06 did about as well. None was of a halogen or in HfO₂, ZrO₂ or Al₂O₃, and a measured barrier can include trapping or be along a harder direction. The search can miss a lower form or path. A second one, with other random starts and twice the effort, moved 3 of 97 barriers by over 0.1 eV. VASP, on the same structures, came within 0.02 eV of 18 r²SCAN barriers of closed-shell defects in hosts with a gap, on average, and 0.11 at worst.", "migration_barrier_eV": {"r2SCAN": 0.6, "HSE06": 0.59}, "r2SCAN_barrier_is_for_travel": "along [0 0 1]", "directions": {"about": "These are r²SCAN's as relaxed, and those by extent count from form A. Directions and planes are in the conventional cell, and stand for their equivalents, which together may span more dimensions than one path does. All but the lowest had a lighter search, and so are upper bounds.", "r2SCAN_barriers_by_extent_of_travel_eV": {"along [0 0 1]": 0.6}}, "path": {"about": "Structures and energies here are r²SCAN's as relaxed, before the final single points, and energies count from form A. A letter stands for all of a form's copies by symmetry, and a hop may be taken either way. Up to five of the lowest forms are listed, with those on the path. Other atoms than those named may lie well off their sites.", "forms": {"A": {"r2SCAN_energy_eV": 0.0, "is": "Ru between the sites. Nearest to the guest are 2 O at 2.28 to 2.43 Å and 2 N at 2.39 Å."}, "B": {"r2SCAN_energy_eV": 0.09, "is": "Ru between the sites. Nearest to the guest are 2 O at 2.27 to 2.40 Å, 2 N at 2.42 Å, 2 N at 2.75 to 2.76 Å and 2 Si at 2.83 Å."}}, "hops": [{"hop": 1, "between": ["A", "A"], "largest_moves": "Ru by 3.0 Å", "r2SCAN_energies_along_it_eV": [0.0, 0.15, 0.22, 0.6, 0.43, 0.19, 0.0], "is_the_highest": true, "its_moments_or_occupations_change_on_the_way": true}], "a_sequence_of_hops_that_repeats": [1], "at_the_highest_saddle": "Nearest to the guest are 2 O at 2.14 to 2.17 Å, 1 N at 2.45 Å and 1 Si at 2.63 Å."}, "other_spins_with_energies_over_this_lowest_form": [{"unpaired_electrons": 1, "lowest_form_eV": {"r2SCAN": 0.19, "HSE06": 0.19}, "top_of_its_path_eV": {"r2SCAN": 0.86, "HSE06": 0.87}}], "r2SCAN_as_relaxed_by_sites_in_the_supercell_eV": {"80": 0.6, "240": 0.6, "80, for the larger cell's form and saddle": 0.6}, "structures": {"about": "The cells are the host's r²SCAN ones. The atoms are those within 4.5 Å of the guest, in Å from it, as r²SCAN relaxed them. The saddle needn't lie beside the lowest form.", "space_group": "Cmc2_1 (36)", "conventional_cell_ang": [[8.884, 0.0, 0.0], [0.0, 5.501, 0.0], [0.0, 0.0, 4.856]], "supercell_ang": [[8.884, 11.003, 0.0], [8.884, -11.003, 0.0], [8.884, 0.0, -14.568]], "lowest_form": ["Ru 0.00 0.00 0.00", "O 0.00 -0.68 2.18", "N -1.91 -1.14 -0.88", "N 1.91 -1.13 -0.88", "O 0.00 2.41 -0.37", "O 0.00 -0.67 -2.81", "Si -2.91 0.09 -0.13", "Si 2.91 0.09 -0.13", "N -2.48 0.23 1.54", "N 2.48 0.23 1.54", "O 0.00 -2.98 -0.37", "Si -1.60 -1.03 2.33", "Si 1.61 -1.03 2.33", "Si -1.58 -2.69 -0.12", "Si 1.59 -2.69 -0.12", "N -2.54 1.60 -0.88", "N 2.54 1.61 -0.88", "Si -1.58 -1.02 -2.59", "Si 1.58 -1.02 -2.59", "Si -1.59 2.83 -0.13", "Si 1.59 2.84 -0.13", "N -1.94 -2.53 1.55", "N 1.95 -2.53 1.55", "N -1.94 2.97 1.55", "N 1.94 2.97 1.55", "Si -2.87 1.74 2.31", "Si 2.87 1.74 2.31", "N -2.51 0.23 -3.31", "N 2.52 0.23 -3.31", "Si -2.89 1.74 -2.57", "Si 2.89 1.74 -2.57", "O -4.45 -0.28 -0.38", "O 4.46 -0.28 -0.38"], "highest_saddle": ["Ru 0.00 0.00 0.00", "O 0.18 -1.75 1.23", "O 0.19 1.68 -1.37", "N -2.27 -0.71 0.61", "Si -1.44 1.92 -1.09", "N -1.75 2.03 0.62", "N 2.63 -0.71 0.62", "Si -1.45 -2.02 1.42", "Si 1.81 1.95 -1.08", "N 2.13 2.05 0.61", "Si -2.71 -0.86 -1.08", "N -2.35 0.66 -1.83", "Si 1.81 -2.01 1.41", "Si -2.70 0.80 1.39", "N -1.76 -2.09 -1.81", "N 2.68 0.66 -1.81", "Si 3.05 -0.85 -1.06", "Si 3.06 0.81 1.38", "N 2.11 -2.09 -1.80", "O 0.18 1.55 3.54", "N -2.32 0.64 3.05", "N -1.79 -3.48 0.61", "Si -1.40 -3.62 -1.06", "O 0.19 3.87 1.12", "O 0.18 -1.61 -3.72", "Si -1.38 3.56 1.38", "N 2.68 0.65 3.05", "O 0.18 -3.93 -1.27", "N 2.15 -3.48 0.62", "N -1.80 -2.12 3.07", "Si 1.76 -3.62 -1.06", "Si 1.76 3.56 1.38", "Si -1.39 -1.95 -3.50", "N -1.80 3.42 -1.82", "N 2.16 -2.12 3.07", "Si 1.75 -1.95 -3.49", "N 2.15 3.44 -1.83", "Si -1.39 1.89 3.81"]}, "warnings_in_any_run_including_those_set_aside": {"cutoff_below_recommended": "The cutoff of 420 eV is below the recommended 500 eV.", "changed_orbitals": "An atom's p, d or f electrons moved to other orbitals or atoms between two SCF runs.", "lost_moment": "An atom or the cell lost its initial magnetic moment.", "neb_electronic_states": "The barrier may be based on energies from two different electronic states.", "neb_end_point": "The first end point is at least 0.060 eV higher than another geometry on the same side of the energy maximum, so the barrier from this end point is underestimated.", "changed_spin": "The magnetic moment of an atom or the cell changed by 0.3 Bohr magnetons between two SCF runs.", "barrier_in_doubt": "The barrier may be inaccurate.", "band_order_not_read": "Two electronic states cross at the path's highest point."}, "run_times": ["a first look at one charge, with several r²SCAN relaxations side by side, in our DFT code (81 atoms): 410 s on 16 vCPUs (AMD EPYC).", "a stretch of the search, which is many r²SCAN relaxations and elastic bands, in our DFT code, 9 runs (81 to 241 atoms): 2,798 to 7,544 s each on 16 vCPUs (AMD EPYC).", "a stretch of the search, which is many r²SCAN relaxations and elastic bands, in our DFT code, 2 runs (81 atoms): 3,394 to 6,433 s each on 32 vCPUs (AMD EPYC).", "r²SCAN single point, in our DFT code, 6 runs (81 atoms): 14 to 23 s each on 16 vCPUs (AMD EPYC).", "r²SCAN single point, at the higher cutoff and on the finer mesh, in our DFT code, 7 runs (241 atoms): 93 to 177 s each on 16 vCPUs (AMD EPYC).", "relaxations in r²SCAN and then in HSE06, in our DFT code, 3 runs (81 atoms): 133 to 380 s each on 16 vCPUs (AMD EPYC).", "elastic bands in r²SCAN and then in HSE06, with their ends' relaxations, in our DFT code, 4 runs (81 atoms): 1,094 to 1,387 s each on 16 vCPUs (AMD EPYC).", "HSE06 single point, in our DFT code, 2 runs (81 atoms): 89 to 128 s each on 16 vCPUs (AMD EPYC)."]}